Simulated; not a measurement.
{"formula": "Pa3PuO8", "space_group": "Pm-3m", "property": "Bader charges", "method": {"name": "r²SCAN+U (U = 1 eV on Pu), with Bader's analysis of the density", "program": "our DFT code", "known_error": "In our tests on over 100 crystals, our DFT code's and VASP's mean charges of an element differed by 0.01 e in the median, and by about 0.3 e at most, in perchlorates, where our DFT code's match a calculation with all the electrons."}, "notes": ["A Bader charge is not an oxidation state: in a salt it's usually smaller, and in an alloy it also counts how the atoms share the space.", "Our own script averages the atoms' charges, and gives any maximum of the density on a bond between two like atoms of a non-metal or metalloid to those atoms.", "Electrons between the atoms, as in an electride, count as an atom's unless the density has a maximum there.", "The values leave out spin–orbit coupling.", "The remaining notes are on the crystal's structure and ground state.", "Few compounds of Pa have been made, so a missing competing phase is likelier than usual.", "A partly filled 5f shell has several states in r²SCAN, and a calculation can end in one that is up to 0.1 eV per atom above the lowest, with another gap and another ranking of the magnetic orders.", "The ground state's moments on protactinium and plutonium are the spins alone, without the orbital moments that spin–orbit coupling brings. The real moments on protactinium and plutonium, and their order, may be quite different, or they may vanish.", "r²SCAN+U can choose the wrong magnetic order, or give one to a crystal that really has none."], "caution": "The crystal's structure or ground state is in some doubt; see the notes after the results.", "values": {"mean_charges_e": {"Pa": 2.8, "Pu": 2.14, "O": -1.32}, "mean_basin_volumes_Å3": {"Pa": 15.9, "Pu": 16.8, "O": 12.3}}, "structure": {"cell": {"a": 5.461}, "sites": [["Pa", "3c", 0, 0.5, 0.5], ["Pu", "1a", 0, 0, 0], ["O", "8g", 0.256, 0.256, 0.256]], "relaxed_in": "r²SCAN+U (U = 1 eV on Pu)", "starting_structure": "a calculated one from the Alexandria database"}, "ground_state": {"method": "r²SCAN+U", "program": "our DFT code", "energy_above_hull_meV_per_atom": 0, "magnetic_order": "ferromagnetic", "kind_of_order_is_decided_in_this_method": false}, "notes_on_the_results": {"notes": ["The remaining notes are on the crystal's structure and ground state.", "The magnetic order is undecided, since the lowest states are too close to rank with confidence.", "An order of the f orbitals shifts atoms by up to 0.02 Å, which is averaged out in the structure that is given.", "r²SCAN puts the filled 5f levels of protactinium too high and the empty ones too low, which can close a gap, and then makes its magnetic order unreliable. Such salts are usually insulators, so the real crystal may well have a gap.", "Spin–orbit coupling takes the ground state's density of states at the Fermi level from 0.38 to 0.59 per eV per atom. So large a change may come from a sharp peak, and is then unreliable."]}, "run_times": {"this_property": ["Our DFT code, r²SCAN+U single point with Bader charges (12 atoms, 640 k-points, spin-polarised): 2.2 min on 16 vCPUs (Intel Xeon)."]}}